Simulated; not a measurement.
{"step": "Ru(Me-amd)* → Ru(CH3NC(CH3)NCH2)* + H*", "abbreviations": {"Me-amd": "N,N'-dimethylacetamidinate, C4H9N2"}, "face": "Ru(0001)", "about": "Part of a network of reactions for the thermal atomic layer deposition of Ru on itself. The slab was cut from the crystal at rev-vdW-DF2's lattice (a = 2.711, c = 4.276 Å), and is 6.4 Å thick, with its lowest 50% of atoms held. In rev-vdW-DF2's tests of this slab with Cl, CO and an adatom, a finer k-mesh than the energies' moved an energy of adsorption by up to 0.01 eV (0.5%), a wider cell (where the site was the same) by 0.01 eV (0.6%), and more held layers by 0.07 eV (3.3%), where the percentages are of those energies' mean size.", "method": "Plane-wave PAW DFT in our DFT code. rev-vdW-DF2 made the structures and vibrations, from starts that learned potentials proposed, and r²SCAN+rVV10, optB88-vdW and RPBE are single points on those structures. optB88-vdW is close kin to rev-vdW-DF2, so their agreement shows little, and RPBE has no dispersion, so it binds large fragments too weakly. A star marks what is adsorbed. Each fragment is alone in its cell on a clean face, where a film that grows is crowded and rough. Energies are electronic, with no zero-point energy unless they say so. The slab is Ru64, with its lowest 32 atoms held, in a cell of 1.02 nm² by 25 Å, with a dipole correction. Its k-mesh is 2×2 shifted for structures and 3×3 shifted for energies, which are extrapolated from a Gaussian smearing of 0.2 eV. Each energy had a search for lower electronic states. rev-vdW-DF2's also tested for a magnet, and the other methods have spin only where it found one. Wavenumbers are with the slab held still, so by the reduced mass the stretch of a bond to one of its atoms is too low, by up to about half where that atom is much the lighter. Reactants and products are each at their lowest found, and apart, from runs that aren't among those timed here. Atoms count as bonded within 1.22 times the sum of their covalent radii plus 0.1 Å, and hollows of different stacking aren't told apart.", "search": "The learned potential PET-MAD began 18 scans and 40 guesses with the bonds half made, and refined the lowest, which it also tried at 24 other places. Another learned potential climbed from 32 copies of the lowest tops. DFT tried 3 of the lowest paths, and a lower one may exist. Moves between sites and conformers are taken to be faster than the step. One calculator jumped between all these structures, which is the likely cause of any warning on its trajectory's energy.", "known_errors": ["Against 15 barriers of small molecules on Ru, Rh, Ir and NiAl, derived from measurements (three are those of functionals that match molecular beams, one of them RPBE), the mean absolute error was 0.41 eV (46% of the mean size) in rev-vdW-DF2, 0.50 (55%) in r²SCAN+rVV10, 0.35 (39%) in optB88-vdW and 0.16 (18%) in RPBE. On average rev-vdW-DF2 put the 7 from the gas 0.56 eV (77%) too low, the 5 splittings on the surface 0.29 eV (31%) too low and the 3 recombinations 0.28 eV (22%) too high. In rev-vdW-DF2, 29 differences between them of over 0.2 eV (0.87 on average) were 58% off, and 86% had the right sign. So rev-vdW-DF2 missed our pass mark (0.2 eV and 25%, with differences under 50% off and 85% right in sign). RPBE met it. Trends between faces are barely tested. No measured case had a halogen, a precursor or a large ligand, or was on Mo or a silicide.", "In all 26 whole reactions that were checked against tabulated enthalpies (of metal halides, carbonyls and RuO₄), all four methods put the way from the gaseous precursor to the film too far uphill, by a mean 1.6 to 1.9 eV a molecule (47% to 57% of the mean size). Their spread doesn't show this error, and how it's shared among the steps is unknown.", "A random 162 steps were searched again on PET-MAD alone, about three times as hard and from another seed. In rev-vdW-DF2 its top was over 0.1 eV lower (about 14% of a typical barrier) in 24, and that much higher in 11. Only 10 of the lower ones were converged saddles that lead to the products, and those were at most 0.5 eV lower.", "As a test of the program alone, VASP made r²SCAN+rVV10 single points on the same structures for 1099 steps of smaller fragments without spin. Its barriers differed from our DFT code's by a mean 0.004 eV (0.6% of their mean size), and by at most 0.03."], "outcome": "The top is a saddle that was converged on DFT's forces, with a negative curvature along its mode. DFT relaxations from its two sides gave the structures before and after it. Those could stop at 0.05 eV/Å, so either may be a shelf and no true minimum.", "top_above_the_reactants_eV": {"rev-vdW-DF2": 0.26, "r²SCAN+rVV10": 0.25, "optB88-vdW": 0.45, "RPBE": 0.65, "range": "0.40 eV, 99% of their mean size (0.20 eV without RPBE)"}, "reaction_energy_eV": {"rev-vdW-DF2": -0.42, "r²SCAN+rVV10": -0.47, "optB88-vdW": -0.28, "RPBE": -0.53, "range": "0.25 eV, 59% of their mean size (0.19 eV without RPBE)", "signs": "agree"}, "rates": {"about": "By transition-state theory, at kT/h over the highest in free energy of the top and the two sides, with no tunnelling, diffusion or count of equivalent paths. Where two fragments meet, a constant is per site, and is to be multiplied by both coverages. The adsorbate's atoms vibrate harmonically on a rigid slab, with imaginary modes and those under 50 cm⁻¹ raised to that, which understates the entropy of what is loosely bound.", "°C": [200, 300, 400], "forward": {"rev-vdW-DF2_zero_point_change_to_the_top_eV": -0.19, "rev-vdW-DF2_prefactor_over_the_top_at_300_°C_per_s": "1.1e+12", "log10_rate_constant_per_s": {"rev-vdW-DF2": [11.2, 11.4, 11.5], "r²SCAN+rVV10": [11.2, 11.4, 11.6], "optB88-vdW": [9.2, 9.7, 10.1], "RPBE": [7.0, 7.9, 8.6], "range": [4.2, 3.5, 3.0], "range_without_RPBE": [2.0, 1.7, 1.5]}}, "backward": {"rev-vdW-DF2_zero_point_change_to_the_top_eV": 0.02, "rev-vdW-DF2_prefactor_over_the_top_at_300_°C_per_s": "7.5e+11", "log10_rate_constant_per_s": {"rev-vdW-DF2": [4.4, 5.7, 6.7], "r²SCAN+rVV10": [4.0, 5.4, 6.4], "optB88-vdW": [3.9, 5.3, 6.3], "RPBE": [-0.9, 1.4, 2.9], "range": [5.3, 4.3, 3.8], "range_without_RPBE": [0.5, 0.4, 0.4]}}}, "in_rev-vdW-DF2": {"apart": {"Ru(Me-amd)*": "Ru to 3 Ru; N to 1 Ru (×2)", "Ru(CH3NC(CH3)NCH2)*": "Ru to 3 Ru; C to 2 Ru; H to 1 Ru; N to 1 Ru", "H*": "H to 3 Ru"}, "along_the_path": {"before": {"eV_against_the_top_on_the_structures_mesh": -0.34, "parting_C13–H14_Å": 1.11, "bonded": "Ru to 3 Ru; N to 1 Ru; C to 1 Ru; N to 2 Ru"}, "top": {"eV_against_the_top_on_the_structures_mesh": 0.0, "parting_C13–H14_Å": 1.48, "bonded": "Ru to 3 Ru; N to 1 Ru; C to 1 Ru (×2); N to 2 Ru; H to 1 Ru"}, "after": {"eV_against_the_top_on_the_structures_mesh": -0.72, "parting_C13–H14_Å": 2.52, "bonded": "Ru to 3 Ru; N to 1 Ru; C to 1 Ru (×2); N to 2 Ru; H to 3 Ru"}}, "at_the_top": {"bonds_to_the_slab_Å": {"Ru1–Ru(s)": [2.32, 2.37, 2.6], "N6–Ru(s)": [2.09], "C7–Ru(s)": [2.17], "N12–Ru(s)": [2.13, 2.29], "C13–Ru(s)": [2.27], "H14–Ru(s)": [1.7]}, "own_bonds_Å": {"Ru1–N6": 2.04, "C2–N6": 1.48, "N6–C7": 1.46, "C7–C8": 1.51, "C7–N12": 1.4, "N12–C13": 1.43}, "bader_charge_e": -0.54, "bader_charges_e": {"Ru1": 0.16, "C2": 0.29, "N6": -0.96, "C7": 0.56, "C8": 0.02, "N12": -1.03, "C13": 0.23}, "work_function_eV": {"clean": 5.3, "with_it": 3.9}, "d_band_centre_of_the_bonded_atoms_when_clean_eV": -1.46, "largest_move_of_a_slab_atom_Å": 0.2, "wavenumbers_cm-1": "887i 106 121 133 157 166 189 203 209 242 248 270 299 320 333 398 493 546 576 625 740 807 885 993 1012 1040 1077 1096 1116 1152 1177 1252 1342 1373 1399 1409 1421 1427 1435 1793 2895 2901 2952 2959 2977 3013 3021 3022", "structure_Å": "Ru1 0.00 0.00 1.77; C2 -2.46 -1.14 3.16; H3 -2.03 -1.26 4.17; H4 -2.85 -0.12 3.04; H5 -3.30 -1.85 3.04; N6 -1.45 -1.40 2.12; C7 -0.90 -2.75 2.14; C8 0.06 -3.05 3.27; H9 -0.46 -3.14 4.24; H10 0.80 -2.23 3.33; H11 0.64 -3.97 3.08; N12 -1.86 -3.70 1.75; C13 -1.83 -5.05 2.22; H14 -1.02 -6.10 1.54; H15 -2.83 -5.42 2.46; H16 -1.14 -5.20 3.06; Ru(s) -1.76 -0.94 0.11; Ru(s) 1.19 -1.01 0.05; Ru(s) -0.35 1.59 0.05; Ru(s) -0.34 -3.26 0.10; Ru(s) -3.05 -3.28 0.04; Ru(s) -1.68 -5.66 0.04"}}, "run_times": ["a search for a fragment's poses with the learned potential PET-MAD (80 atoms): 421 s on 16 vCPUs (AMD EPYC).", "a search for a step's saddles with the learned potential PET-MAD (80 atoms): 592 s on 16 vCPUs (AMD EPYC).", "rev-vdW-DF2 search for a saddle and its ends in our DFT code, with the learned potential PET-MAD choosing the steps, 2 runs (80 atoms): 340 to 610 s each on 16 vCPUs (AMD EPYC).", "rev-vdW-DF2 relaxation of a slab in our DFT code (64 atoms): 29 s on 16 vCPUs (AMD EPYC).", "rev-vdW-DF2 single point on a slab in our DFT code, with a search for lower electronic states, 3 runs (64 to 80 atoms): 18 to 319 s each on 16 vCPUs (AMD EPYC).", "r²SCAN+rVV10 single point on a slab in our DFT code, with a search for lower electronic states, 2 runs (64 to 80 atoms): 115 to 141 s each on 16 vCPUs (AMD EPYC).", "optB88-vdW single point on a slab in our DFT code, with a search for lower electronic states, 2 runs (64 to 80 atoms): 35 to 49 s each on 16 vCPUs (AMD EPYC).", "RPBE single point on a slab in our DFT code, with a search for lower electronic states, 2 runs (64 to 80 atoms): 31 to 37 s each on 16 vCPUs (AMD EPYC).", "searches for saddles and their ends with a learned potential, and not DFT (80 atoms): 20 s on one shared H100.", "rev-vdW-DF2 force constants of an adsorbate by finite differences in our DFT code, 3 runs (80 atoms): 382 to 409 s each on 16 vCPUs (AMD EPYC)."]}